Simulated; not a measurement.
{"property": "charge levels of a point defect", "host": "hafnon, HfSiO₄", "formula": "HfSiO4", "space_group": "I4_1/amd", "defect": "a vacancy of Si", "symbol": "v_Si", "method": "The defects' values and the gaps are calculated by DFT, and not measured. The main ones are the hybrid HSE06's, with PBE0's and r²SCAN's beside them where those were obtained. The program is the DFT code, a plane-wave PAW code, at 420 eV, with one mean-value k-point in each supercell. In every functional the cell is held at r²SCAN's lattice, and the host's sites and the distances between them are r²SCAN's. At each charge r²SCAN relaxed many starts in the small cell (sites, bonds made or broken, spins and random moves), and the best of those in the main cell. HSE06 then relaxed the best few at the charges that might be stable, with further starts where a carrier might settle on one atom. PBE0, whose gap is wider, relaxed HSE06's lowest states again. Charged cells have Kumagai and Oba's correction (Phys. Rev. B 89, 195205), by our own code, with the static permittivity. Band edges are the perfect crystal's in the same functional, a hybrid's from a coarse mesh plus r²SCAN's change to a fine one, and they aren't shifted to the measured gap. As a check of the size, r²SCAN's lowest structures were relaxed again in the large cell. There is no spin–orbit coupling, dispersion term or vibrational energy. Each run's spin is collinear and fixed. Open shells with no net spin were tried only on dangling bonds in a covalent crystal, or where some moments had turned over by themselves. Holes on separate anions were mostly tried only with parallel spins, so their net spin is undecided.", "known_error": "Against 60 measured levels of pairs, most of them in Si and none a deep one in an oxide, this method's HSE06 missed by 0.09 eV on average and by at most 0.42, so close levels or spins may be in the wrong order, and 14 of the 60 came out metastable or at or beyond a band's edge. Against 18 measured binding energies HSE06 missed by 0.21 eV on average and by at most 0.74, nearly always binding too strongly. Other functionals' values weren't checked against measurements. Levels in wide-gap oxides and nitrides are probably less sure, since they move with the share of exact exchange. The large cell moved about 95% of r²SCAN's levels and bindings by 0.09 eV or less, though it tends to move a layered host's further. Searching 61 defects again, with three times the random moves, found a lower state in HSE06 for 5 of them, by 0.2 to 0.5 eV, and at 7 of 183 stable charges.", "definitions": "Each charge has the lowest sites, shape and spin that were found for it, so a level may join states on unlike sites. Levels are thermodynamic. Stable charges, structures and unlabelled values are HSE06's. A level at or just beyond an edge is of a localised state, and may lie inside the real gap, above all where HSE06's is too narrow. Another functional's values are for the same charges, from its own valence band, and may lie outside its own gap. They're left out where no such state was obtained in it, or its lowest isn't counted. A state isn't counted if a carrier has over 30% of its weight spread on the far half of the atoms, so shallow, hydrogen-like levels are missing, and such a donor or acceptor shows as charged across the gap. Nor is one in which the host breaks down at an extreme charge, by joining its anions with more holes than the parts bring or by further atoms leaving their sites, though most that have a milder charge's shape do count, as do most pairs with v_O at +2. Such states weren't searched in full. A state's energy is its cell's less the perfect cell's, with its electrons exchanged at the valence band's top and no reservoir for its atoms. Its nearest atoms are in Å from its middle. An atom's moment is the spin in its share of the cell, which can be a neighbour's dangling bond's. A small v is a vacancy.", "notes_with_values_in_HSE06_unless_they_name_another_method": ["Some of these results are doubtful; see the notes after them."], "band_gap_eV": {"HSE06": 7.24, "PBE0": 8.02, "r2SCAN": 6.0}, "stable_charges_in_HSE06": [2, 0, -1, -4], "charge_transition_levels": [{"transition": "(+2/0)", "above_valence_band_eV": {"HSE06": 0.3, "PBE0": 0.68}, "below_conduction_band_in_HSE06_eV": 6.94}, {"transition": "(0/-1)", "above_valence_band_eV": {"HSE06": 2.29, "PBE0": 2.68}, "below_conduction_band_in_HSE06_eV": 4.95}, {"transition": "(-1/-4)", "above_valence_band_eV": {"HSE06": 3.04, "PBE0": 3.44, "r2SCAN": 2.14, "r2SCAN_in_the_large_cell": 2.17}, "below_conduction_band_in_HSE06_eV": 4.2}], "levels_of_metastable_charges_between": [{"transition": "(+2/+1)", "above_valence_band_eV": {"HSE06": 0.54, "PBE0": 0.91}, "below_conduction_band_in_HSE06_eV": 6.7}, {"transition": "(+1/0)", "above_valence_band_eV": {"HSE06": 0.06, "PBE0": 0.45}, "below_conduction_band_in_HSE06_eV": 7.18}, {"transition": "(-1/-2)", "above_valence_band_eV": {"HSE06": 3.51, "PBE0": 3.89, "r2SCAN": 2.42, "r2SCAN_in_the_large_cell": 2.41}, "below_conduction_band_in_HSE06_eV": 3.73}, {"transition": "(-2/-3)", "above_valence_band_eV": {"HSE06": 2.73, "PBE0": 3.13, "r2SCAN": 1.89, "r2SCAN_in_the_large_cell": 1.9}, "below_conduction_band_in_HSE06_eV": 4.51}, {"transition": "(-3/-4)", "above_valence_band_eV": {"HSE06": 2.88, "PBE0": 3.29, "r2SCAN": 2.11, "r2SCAN_in_the_large_cell": 2.2}, "below_conduction_band_in_HSE06_eV": 4.36}], "states": [{"method": "HSE06", "charge": 2, "stable_for_fermi_levels_eV": [0.0, 0.3], "net_spin_μB": 4, "structure": "One Si lies between the sites, with 5 O at 1.64 to 1.86 Å. A 4-fold site of Si is empty, 1.48 Å from the Si. A 4-fold site of Si is empty, 2.14 Å from the Si. The two empty sites are 3.61 Å apart. Of the host's other atoms, these have drawn together: O–O from 2.43 to 1.30 Å. Its largest moments, in μB, are 0.87 on O, 0.83 on O, 0.83 on O, 0.55 on O, 0.48 on O and 0.21 on O.", "energy_eV": {"HSE06": 649.622}, "of_which_Kumagai_Oba_correction_eV": 0.319, "nearest_atoms": ["Si -0.18 0.00 0.15", "O 2.34 0.00 -1.75", "O 1.04 0.00 -1.77", "O -0.29 0.00 1.79", "O -1.11 1.16 -0.59", "O -1.11 -1.16 -0.59", "O 1.24 1.17 0.43", "O 1.24 -1.17 0.43", "O -2.87 -0.01 2.01", "Hf -1.71 0.00 -2.33", "Hf 1.79 0.00 2.33"], "next_state_found": {"method": "HSE06", "higher_by_eV": {"HSE06": 0.1}, "net_spin_μB": 4, "structure": "One Si lies between the sites, with 5 O at 1.66 to 1.79 Å. A 4-fold site of Si is empty, 1.72 Å from the Si. A 4-fold site of Si is empty, 1.93 Å from the Si. The two empty sites are 3.61 Å apart. Of the host's other atoms, these have drawn together: O–O from 2.43 to 1.30 Å. Its largest moments, in μB, are 0.86 on O, 0.75 on O, 0.58 on O, 0.55 on O, 0.45 on O and 0.38 on O."}}, {"method": "HSE06", "charge": 1, "stable_for_fermi_levels_eV": null, "net_spin_μB": 3, "structure": "One Si lies between the sites, with 5 O at 1.65 to 1.78 Å. A 4-fold site of Si is empty, 1.48 Å from the Si. A 4-fold site of Si is empty, 2.15 Å from the Si. The two empty sites are 3.61 Å apart. Of the host's other atoms, these have drawn together: O–O from 2.43 to 1.30 Å. Its largest moments, in μB, are 0.86 on O, 0.52 on O, 0.48 on O, 0.47 on O and 0.46 on O.", "energy_eV": {"HSE06": 650.158}, "of_which_Kumagai_Oba_correction_eV": 0.022}, {"method": "HSE06", "charge": 0, "stable_for_fermi_levels_eV": [0.3, 2.29], "net_spin_μB": 2, "structure": "One O lies between the sites, with 1 O at 1.18 Å. A 3-fold site of O is empty, 1.25 Å from the O. Its largest moments, in μB, are 1.07 on O and 0.79 on O.", "energy_eV": {"HSE06": 650.216}, "of_which_Kumagai_Oba_correction_eV": 0, "nearest_atoms": ["O 0.33 -0.24 -0.48", "O 0.85 -0.85 -1.35", "O -0.33 1.07 2.61", "Hf -0.33 2.50 0.89", "O -0.36 -2.19 0.73", "Hf -0.33 -1.17 2.42", "O -1.58 -0.97 -1.92", "O 0.88 2.31 -0.98", "O 3.01 0.23 -0.20", "O -1.51 2.25 -0.97", "O 1.74 -0.92 1.95", "O -2.40 -0.92 1.98"], "next_state_found": {"method": "HSE06", "higher_by_eV": {"HSE06": 0.24}, "net_spin_μB": 0, "structure": "One O lies between the sites, with 2 O at 1.41 to 1.43 Å. A 4-fold site of Si is empty, 1.48 Å from the O. A 3-fold site of O is empty, 2.46 Å from the O. The two empty sites are 1.62 Å apart."}}, {"method": "HSE06", "charge": -1, "stable_for_fermi_levels_eV": [2.29, 3.04], "net_spin_μB": 1, "structure": "One O lies between the sites, with 1 O at 1.30 Å. A 4-fold site of Si is empty, 1.13 Å from the O. A 3-fold site of O is empty, 1.37 Å from the O. The two empty sites are 1.62 Å apart. Its largest moments, in μB, are 0.66 on O and 0.27 on O.", "energy_eV": {"HSE06": 652.51}, "of_which_Kumagai_Oba_correction_eV": 0.231, "nearest_atoms": ["O 0.55 0.11 -0.30", "O 0.97 -0.43 -1.41", "O -0.30 -1.89 0.93", "O -1.57 -0.67 -1.64", "Hf -0.27 2.78 1.08", "O -0.27 1.38 2.82", "Hf -0.27 -0.86 2.59", "O 3.13 0.56 0.02", "O 0.94 2.68 -0.78", "O -1.46 2.60 -0.75", "O -2.35 -0.60 2.19", "O 1.80 -0.60 2.20", "Hf -0.42 -0.65 -3.25", "Si 2.99 -0.65 1.10"], "next_state_found": {"method": "HSE06", "higher_by_eV": {"HSE06": 0.34}, "net_spin_μB": 1, "structure": "A 4-fold site of Si is empty. Of the host's other atoms, these have drawn together: O–O from 2.43 to 1.29 Å. Its largest moments, in μB, are 0.50 on O and 0.49 on O."}}, {"method": "HSE06", "charge": -2, "stable_for_fermi_levels_eV": null, "net_spin_μB": 2, "structure": "A 4-fold site of Si is empty. Its largest moments, in μB, are 0.87 on O and 0.86 on O.", "energy_eV": {"HSE06": 656.023}, "of_which_Kumagai_Oba_correction_eV": 0.75}, {"method": "HSE06", "charge": -3, "stable_for_fermi_levels_eV": null, "net_spin_μB": 1, "structure": "A 4-fold site of Si is empty. Its largest moments, in μB, are 0.86 on O.", "energy_eV": {"HSE06": 658.748}, "of_which_Kumagai_Oba_correction_eV": 1.502}, {"method": "HSE06", "charge": -4, "stable_for_fermi_levels_eV": [3.04, 7.24], "net_spin_μB": 0, "structure": "One Si lies between the sites, with 6 O at 1.80 Å. A 4-fold site of Si is empty, 1.81 Å from the Si. A 4-fold site of Si is empty, 1.81 Å from the Si. The two empty sites are 3.61 Å apart.", "energy_eV": {"HSE06": 661.63}, "of_which_Kumagai_Oba_correction_eV": 2.33, "nearest_atoms": ["Si 0.00 0.00 0.00", "O 0.00 0.38 -1.75", "O 0.00 -0.38 1.76", "O -1.21 -1.26 -0.43", "O 1.21 -1.26 -0.43", "O 1.21 1.26 0.43", "O -1.21 1.26 0.43", "O 0.00 2.96 -1.88", "O 0.00 -2.96 1.89", "Hf 0.00 1.70 -3.39", "Hf 0.00 -1.69 3.39", "Hf 0.00 -1.61 -2.25", "Hf 0.00 1.61 2.25"], "next_state_found": {"method": "HSE06", "higher_by_eV": {"HSE06": 0.17}, "net_spin_μB": 0, "structure": "A 4-fold site of Si is empty."}}, {"method": "HSE06", "charge": -6, "stable_for_fermi_levels_eV": null, "net_spin_μB": 0, "structure": "One Si lies between the sites, with 6 O at 1.75 to 1.82 Å. A 4-fold site of Si is empty, 1.87 Å from the Si. A 4-fold site of Si is empty, 1.75 Å from the Si. The two empty sites are 3.61 Å apart. Of the host's other atoms, these have drawn together: Si–Hf from 3.61 to 2.71 Å.", "energy_eV": {"HSE06": 677.711}, "of_which_Kumagai_Oba_correction_eV": 4.816}], "search": {"charges_tried": [-6, -5, -4, -3, -2, -1, 0, 1, 2], "r2SCAN_relaxations_in_the_small_cell": 637, "r2SCAN_relaxations_in_the_main_cell": 69, "HSE06_relaxations": 52}, "host_crystal": {"lattice": "relaxed in r²SCAN", "primitive_cell_Å": ["3.2908 3.2908 2.9857", "-3.2908 -3.2908 2.9857", "3.2908 -3.2908 -2.9857"], "atoms_Å": ["Hf 0.0000 -1.6454 0.7464", "Hf 3.2908 -1.6454 2.2393", "Si 3.2908 -1.6454 -0.7464", "Si 0.0000 -1.6454 3.7321", "O 3.2908 -2.8605 -1.8219", "O 0.0000 -0.4302 4.8076", "O 1.2151 -1.6454 2.6566", "O 2.0756 -1.6454 0.3291", "O 0.0000 -3.7210 1.1637", "O 3.2908 0.4302 1.8219", "O -1.2151 -1.6454 2.6566", "O 4.5059 -1.6454 0.3291"], "static_permittivity_in_r2SCAN_xx_yy_zz": [11.6, 11.6, 11.6], "supercells": {"small": {"atoms": 96, "nearest_image_Å": 11.1}, "main": {"atoms": 180, "nearest_image_Å": 13.7, "matrix": [[3, 1, 1], [-1, 0, 2], [-2, -3, -2]], "k_point": [0.23, -0.23, 0.25]}, "large": {"atoms": 360, "nearest_image_Å": 15.9}}}, "notes_on_the_results": {"notes_with_values_in_HSE06_unless_they_name_another_method": ["v_Si(+2) is metastable: in r²SCAN the same atoms are 1.95 eV lower as another defect, which isn't counted and wasn't itself searched. There: One O lies on a 4-fold site of Si, with 2 O at 1.44 Å and 1 Hf at 2.82 Å. One O lies between the sites, with 1 O at 1.46 Å and 2 Hf at 2.08 to 2.09 Å. A 3-fold site of O is empty, 1.78 Å from the O and 3.24 Å from the O. A 3-fold site of O is empty, 1.77 Å from the O and 1.40 Å from the O. The two empty sites are 2.43 Å apart. Those two atoms are 3.12 Å apart.", "v_Si(+2) has more bonds between the host's anions than at -4, so its further holes may be held by the rearranged host as much as by the defect.", "v_Si(0) is metastable: in r²SCAN the same atoms are 0.58 eV lower as another defect, which isn't counted and wasn't itself searched. There: One O lies 0.88 Å from a 4-fold site of Si, with 2 O at 1.39 to 1.50 Å and 1 Hf at 2.87 Å. A 3-fold site of O is empty, 1.58 Å from the O.", "v_Si(-4) fits a point charge poorly, so its correction may be off by 0.2 eV, by a rough estimate.", "In r²SCAN, at some Fermi levels, the atoms of v_Si are lower as another defect of charge +1, which isn't counted. There: One O lies 0.48 Å from a 4-fold site of Si, with 2 O at 1.36 Å and 1 Hf at 2.79 Å. A 3-fold site of O is empty, 1.69 Å from the O. Its largest moments, in μB, are 0.39 on O, 0.18 on O, 0.18 on O and 0.17 on O.", "v_Si(+1) has a state in which atoms of the host have joined or left their sites to take the further holes, which isn't counted. It would lie under the less positive charges for a Fermi level below 2.32 eV.", "v_Si(+2) has a state in which atoms of the host have joined or left their sites to take the further holes, which isn't counted. It would lie under the less positive charges for a Fermi level below 2.23 eV. The state that is given lies 3.87 eV above it."]}, "run_times": ["search of many r²SCAN relaxations, four at a time, in the small cell, 9 runs (95 atoms): 1,275 to 14,581 s each on 16 vCPUs (AMD EPYC, Intel Xeon).", "r²SCAN relaxation, in the main cell, 70 runs: 76 to 721 s each on 8 vCPUs (AMD EPYC, Intel Xeon).", "HSE06 band edges, in the primitive cell (12 atoms): 20 s on 32 vCPUs (AMD EPYC).", "r²SCAN band edges, in the primitive cell, 2 runs (12 atoms): 6 to 15 s each on 32 vCPUs (AMD EPYC).", "HSE06 relaxation, in the main cell, 53 runs: 7 to 39 s each on one H100.", "HSE06 relaxation, in the main cell, which ended unfinished, 3 runs: 38 to 51 s each on one H100.", "r²SCAN relaxation, in the large cell, 8 runs: 5 to 17 s each on one H100.", "PBE0 relaxation, in the main cell, 8 runs: 6 to 22 s each on one H100.", "PBE0 band edges, in the primitive cell (12 atoms): 15 s on 32 vCPUs (AMD EPYC)."]}